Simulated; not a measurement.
{"formula": "CrV2MoO6", "space_group": "R3", "property": "relaxed structure and formation energy", "method": {"name": "r²SCAN+U (U = 1 eV on Cr, 1 eV on V and 2.7 eV on Mo)", "program": "our DFT code", "known_error": "On oxides and halides with a U in our tests, it missed measured formation enthalpies by 0.03 eV per atom and volumes by 1% on average. Its competing phases and elements may have used any of our builds. Put on one zero, their energies agreed within 0.13 meV per atom in nine of ten, but about one magnetic run in fifty ended in another state."}, "notes": ["A learned potential took the relaxation's first steps, and DFT finished it. No distortion of lower symmetry was looked for, except any that an order of spins or orbitals brings, so the crystal may be unstable against one.", "The hull is built from a list of measured and predicted phases of these elements, in the same method. Most of those were relaxed by a learned potential and then loosely by DFT, which in a few left the potential's cell as it was.", "The energies of the metals with a U, and of O₂, F₂ and Cl₂, each have a shift that is fitted to measured formation enthalpies.", "A label such as V1 counts that element's sites, in the structure's order.", "The formation energy is relative to Cr's fitted energy, V's fitted energy, Mo's fitted energy and O₂'s fitted energy.", "Our list of phases has no other structure of this formula, so none was compared.", "In r²SCAN+U, our DFT code puts Mo₂O₃, of which our lists have no measured sample, 0.2 eV per Mo below a mixture of Mo and MoO₂, with the metal at its fitted energy. VASP, whose U acts on other orbitals, puts it 0.1 eV above. So the energy of a reaction in which trivalent Mo changes its valence is unsure by a few tenths of an eV per Mo, which can bear on the energy above the hull. The U also works against Mo–Mo bonds, and removes the pairs of MoO₂'s measured structure.", "Its gap is called direct or indirect in the zone of the magnetic cell, which is twice as large as the crystal's primitive cell and folds its bands.", "The gap in r²SCAN+U may be too narrow, but a U on Mo or W can also open a gap in a crystal that is really a metal.", "r²SCAN+U can choose the wrong magnetic order, or give one to a crystal that really has none."], "caution": "Some of these results are doubtful; see the notes after them.", "structure": {"cell": {"a": 5.084, "c": 14.056}, "sites": [["Cr", "3a", 0, 0, 0], ["V", "3a", 0, 0, 0.1971], ["V", "3a", 0, 0, 0.6958], ["Mo", "3a", 0, 0, 0.4992], ["O", "9b", 0.0176, 0.3495, 0.2661], ["O", "9b", 0.0423, 0.6806, 0.7618]], "relaxed_in": "r²SCAN+U (U = 1 eV on Cr, 1 eV on V and 2.7 eV on Mo)", "before_relaxation": {"source": "a calculated one from the Alexandria database", "space_group": "R3", "cell": {"a": 5.231, "c": 14.129}, "sites": [["Cr", "3a", 0, 0, 0], ["V", "3a", 0, 0, 0.2005], ["V", "3a", 0, 0, 0.6983], ["Mo", "3a", 0, 0, 0.4973], ["O", "9b", 0.0246, 0.3546, 0.2678], ["O", "9b", 0.0455, 0.6808, 0.7639]]}}, "values": {"formation_energy_eV_per_atom": -2.319, "energy_above_hull_meV_per_atom": 15, "band_gap_eV": 1.26, "gap_is_direct": false, "least_direct_gap_eV": 1.29, "density_g_per_cm3": 5.48, "volume_Å3_per_atom": 10.49, "magnetic_order": "antiferromagnetic", "kind_of_order_is_decided_in_this_method": true, "net_moment_μB_per_formula_unit": 0.0, "dimensions_of_bonding": 3, "is_polar": true, "nearest_neighbours_Å": {"V–O": 1.97, "Cr–O": 1.98, "Mo–O": 2.09}, "neighbours": {"Cr": "6 O (3 at 1.98 and 3 at 2.02 Å) [CrO₆ octahedron, angles 81 to 99°]", "V1": "6 O (3 at 1.99 and 3 at 2.09 Å) [VO₆ octahedron, angles 78 to 98°]", "V2": "6 O (3 at 1.97 and 3 at 2.10 Å) [VO₆ octahedron, angles 83 to 100°]", "Mo": "6 O (3 at 2.09 and 3 at 2.14 Å) [MoO₆ octahedron, angles 81 to 99°]", "O1": "1 Cr at 1.98 Å, 2 V at 1.99 and 2.10 Å and 1 Mo at 2.14 Å", "O2": "2 V at 1.97 and 2.09 Å, 1 Cr at 2.02 Å and 1 Mo at 2.09 Å"}, "shortest_distances_of_other_pairs_Å": {"V–Mo": 2.76, "Cr–V": 2.77, "V–V": 3.74, "Cr–Mo": 3.75}, "lowest_mixture_of_other_formulas": [{"formula": "V2O3", "space_group": "C2/c", "share_of_atoms": 0.5, "formation_energy_eV_per_atom": -2.517, "structure_is_from": "the Materials Project"}, {"formula": "Cr2O3", "space_group": "R-3c", "share_of_atoms": 0.25, "formation_energy_eV_per_atom": -2.375, "structure_is_from": "the Materials Project"}, {"formula": "Mo2O3", "space_group": "R-3c", "share_of_atoms": 0.25, "formation_energy_eV_per_atom": -1.926, "structure_is_by_analogy": true}], "energy_above_that_mixture_meV_per_atom": 15}, "notes_on_the_results": {"notes": ["Through its 6 O, Cr shares a face with 1 V, edges with 3 V, and corners with 3 V and 6 Mo. Through its 6 O, V1 shares a face with 1 Cr, edges with 3 Mo, and corners with 3 Cr and 6 V (V–O–V 133 to 136°). Through its 6 O, V2 shares a face with 1 Mo, edges with 3 Cr, and corners with 6 V (V–O–V 133 to 136°) and 3 Mo. Through its 6 O, Mo shares a face with 1 V, edges with 3 V, and corners with 6 Cr and 3 V.", "Occupations of the d shells' natural orbitals, out of 1 for each spin, with U = 1 eV on Cr and 2.7 eV on Mo and 1 eV on V: Cr, majority 0.98 × 2, 0.97, 0.32 × 2 and minority 0.23 × 2, 0.10, 0.09 × 2; V1, majority 0.96 × 2, 0.25 × 2, 0.17 and minority 0.21 × 2, 0.11, 0.08 × 2; V2, majority 0.97 × 2, 0.24 × 2, 0.16 and minority 0.22 × 2, 0.12, 0.07 × 2; Mo, majority 0.97 × 2, 0.91, 0.30 × 2 and minority 0.27 × 2, 0.14, 0.11 × 2.", "The electrons with a U may settle in several states, and this is the lowest that a search found in this cell."]}, "run_times": {"relaxation_and_ground_state": ["The learned potential PET-OMat, first guess at the structure, which DFT may not use (10 atoms): 14 s on 4 vCPUs (Intel Xeon).", "Our DFT code, r²SCAN+U single point, 2 runs (10 atoms, 98 k-points, spin-polarised): 17 s each on 4 vCPUs (AMD EPYC).", "Our DFT code, r²SCAN+U search for the lowest filling of the orbitals, 2 runs (spin-polarised, light settings): 14 s (20 atoms, 16 k-points) and 51 s (10 atoms, 3×3×3 k-mesh) on 4 vCPUs (AMD EPYC).", "Our DFT code, r²SCAN+U relaxation, 5 runs (spin-polarised): from 14 s (10 atoms, 98 k-points, 6 steps) to 97 s (20 atoms, 60 k-points, 12 steps) on 16 vCPUs (AMD EPYC), summing to 3.8 min.", "Our DFT code, r²SCAN+U single point, 36 runs: from 7 s (10 atoms, 4×4×4 k-mesh, light settings) to 38 s (10 atoms, 7×7×7 k-mesh, spin-polarised) on 4 vCPUs (AMD EPYC), summing to 12 min.", "Our DFT code, r²SCAN+U single point (20 atoms, 242 k-points, spin-polarised): 20 s on 16 vCPUs (AMD EPYC).", "Our DFT code, r²SCAN+U single point with band energies, 3 runs (20 atoms, 242 k-points, spin-polarised): from 14 s (bands at 7 k-points) to 22 s (bands at 48 k-points) on 16 vCPUs (AMD EPYC), summing to 52 s.", "Together these used 2.2 vCPU-hours."]}}